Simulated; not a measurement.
{"formula": "Sn6SiO8", "space_group": "F-43m", "property": "electric field gradients and quadrupole couplings", "method": {"name": "r²SCAN", "program": "dft", "known_error": "In our tests on 74 crystals, 83 quadrupole couplings of various elements lay typically 10% from the measured ones, and within 25% four times in five, though small ones can be far off."}, "notes": ["The gradients are for atoms at rest. Vzz is the tensor's principal value of largest size. A coupling is the size of eQVzz/h, for the isotope's tabulated quadrupole moment Q (Stone, IAEA, INDC(NDS)-0833, 2021). A site's number counts its element's sites in the structure's order.", "Spin–orbit coupling is left out, which can move the gradients at and beside Sn. In our tests it moved some heavy elements' by next to nothing, and Bi's in Bi₂Se₃ by over half.", "The remaining notes are on the crystal's structure and ground state.", "The gap in r²SCAN is typically 20 to 30% too narrow, by our tests."], "caution": "The crystal's structure or ground state is in some doubt; see the notes after the results.", "values": {"sites": {"Sn": {"Vzz_1e21_V_per_m2": -30.5, "asymmetry": 0.75}, "Si": {"Vzz_1e21_V_per_m2": 0.0}, "O1": {"Vzz_1e21_V_per_m2": 3.88, "asymmetry": 0.0, "Vzz_axis": "along ⟨111⟩ (towards a neighbouring Si)", "isotope": "17O", "quadrupole_coupling_size_MHz": 2.4, "highest_NQR_line_MHz": 0.721}, "O2": {"Vzz_1e21_V_per_m2": -7.0, "asymmetry": 0.0, "Vzz_axis": "along ⟨111⟩", "isotope": "17O", "quadrupole_coupling_size_MHz": 4.34, "highest_NQR_line_MHz": 1.3}}}, "structure": {"cell": {"a": 10.359}, "sites": [["Sn", "24f", 0.241, 0, 0], ["Si", "4c", 0.25, 0.25, 0.25], ["O", "16e", 0.158, 0.158, 0.158], ["O", "16e", 0.8965, 0.8965, 0.8965]], "relaxed_in": "r²SCAN", "starting_structure": "a calculated one from the Open Quantum Materials Database"}, "ground_state": {"method": "r²SCAN", "program": "dft", "energy_above_hull_meV_per_atom": 54, "magnetic_order": "none"}, "notes_on_the_results": {"notes": ["By Löwdin's projections, O1's p orbital along the axis of Vzz holds 1.63 electrons, and the two across it 1.73 each on average; O2's p orbital along the axis of Vzz holds 1.84 electrons, and the two across it 1.61 each on average. These counts move charge from anions to cations, so they compare only between sites with like neighbours, and to about 0.03 electron. They can explain a change of tens of percent in a gradient, but no smaller one.", "The remaining notes are on the crystal's structure and ground state.", "Another structure of this formula, a measured one (COD 9010609) in space group P6_3mc, lies 9 meV per atom below the crystal."]}, "run_times": {"this_property": ["r²SCAN single point with electric field gradients (15 atoms, 5×5×5 k-mesh): 7 s on 4 vCPUs (AMD EPYC).", "r²SCAN single point (15 atoms, 5×5×5 k-mesh): 9 s on 4 vCPUs (AMD EPYC).", "Together these used 64 vCPU-seconds."]}}